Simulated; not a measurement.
{"formula": "Ba3Sc2Sb4", "space_group": "C2/m", "property": "electric field gradients and quadrupole couplings", "method": {"name": "r²SCAN+rVV10", "program": "dft", "known_error": "In our tests on 74 crystals, 83 quadrupole couplings of various elements lay typically 10% from the measured ones, and within 25% four times in five, though small ones can be far off."}, "notes": ["The gradients are for atoms at rest. Vzz is the tensor's principal value of largest size. A coupling is the size of eQVzz/h, for the isotope's tabulated quadrupole moment Q (Stone, IAEA, INDC(NDS)-0833, 2021). A site's number counts its element's sites in the structure's order.", "Spin–orbit coupling is left out, which can move the gradients at and beside Sb. In our tests it moved some heavy elements' by next to nothing, and Bi's in Bi₂Se₃ by over half."], "caution": "The crystal's structure or ground state is in some doubt; see the notes after the results.", "structure": {"cell": {"a": 18.062, "b": 4.738, "c": 8.402, "beta": 111.35}, "sites": [["Ba", "2a", 0, 0, 0], ["Ba", "4i", 0.1241, 0, 0.5438], ["Sc", "4i", 0.3262, 0, 0.017], ["Sb", "4i", 0.2174, 0, 0.2008], ["Sb", "4i", 0.4752, 0, 0.2705]], "relaxed_in": "r²SCAN+rVV10", "starting_structure": "a calculated one from the Alexandria database"}, "values": {"sites": {"Ba1": {"Vzz_1e21_V_per_m2": 11.2, "asymmetry": 0.0, "isotope": "137Ba", "quadrupole_coupling_size_MHz": 64.1, "highest_NQR_line_MHz": 32.0}, "Ba2": {"Vzz_1e21_V_per_m2": -1.8, "asymmetry": 0.65, "isotope": "137Ba", "quadrupole_coupling_size_MHz": 10.3, "highest_NQR_line_MHz": 5.49}, "Sc": {"Vzz_1e21_V_per_m2": -2.64, "asymmetry": 0.27, "isotope": "45Sc", "quadrupole_coupling_size_MHz": 14.0, "highest_NQR_line_MHz": 2.99}, "Sb1": {"Vzz_1e21_V_per_m2": 4.09, "asymmetry": 0.28, "Vzz_axis": "at 70° to its shortest bond (to Sc)", "isotope": "121Sb", "quadrupole_coupling_size_MHz": 53.7, "highest_NQR_line_MHz": 15.9}, "Sb2": {"Vzz_1e21_V_per_m2": 7.78, "asymmetry": 0.64, "Vzz_axis": "at 79° to its shortest bond (to Sc)", "isotope": "121Sb", "quadrupole_coupling_size_MHz": 102, "highest_NQR_line_MHz": 28.7}}}, "ground_state": {"method": "r²SCAN+rVV10", "program": "dft", "energy_above_hull_meV_per_atom": 74, "magnetic_order": "none"}, "notes_on_the_results": {"notes": ["By Löwdin's projections, Sb1's p orbital along the axis of Vzz holds 1.37 electrons, and the two across it 1.39 each on average; Sb2's p orbital along the axis of Vzz holds 1.26 electrons, and the two across it 1.35 each on average. These counts move charge from anions to cations, so they compare only between sites with like neighbours, and to about 0.03 electron. In our tests an imbalance of under 0.2 electron followed the gradient poorly.", "The remaining notes are on the crystal's structure and ground state.", "In r²SCAN+rVV10, a gap as narrow as this crystal's is often half the real one, or less."]}, "run_times": {"this_property": ["r²SCAN+rVV10 single point with electric field gradients (9 atoms, 135 k-points): 12 s on 16 vCPUs (AMD EPYC).", "r²SCAN+rVV10 single point (9 atoms, 135 k-points): 12 s on 16 vCPUs (AMD EPYC).", "Together these used 6.4 vCPU-minutes."]}}